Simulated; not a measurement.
{"formula": "RbTi2Br9", "space_group": "P2/c", "property": "point defect", "of": {"defect": "F on Br's site", "site": ["Br", "2f", 0.5, 0.4571, 0.25]}, "method": {"name": "r²SCAN+rVV10 supercell at one k-point, searched from several starting structures in PBEsol, corrected for its size, and set against HSE06's band edges", "program": "VASP 6.6.1, with our DFT code for the band edges and the permittivity, and pydefect 0.10.1 for the correction"}, "notes": ["An electron that might trap itself beside it wasn't sought. Only the nearest neighbours are listed, so longer bonds may be left out. HSE06 often makes so wide a gap too narrow, by a few tenths of an eV or, in the widest, by over 2 eV, so levels may lie further from one edge or both than is given, and one just inside the true gap may be missed. The edges' error also passes into the formation energies of charged states, and of those with a shallow or localised carrier.", "The remaining notes are on the crystal's structure and ground state.", "The gap of a halide in r²SCAN+rVV10 is typically 25 to 35% too narrow, by our tests."], "caution": "Some of these results are doubtful; see the notes after them.", "structure": {"cell": {"a": 9.571, "b": 6.518, "c": 12.564, "beta": 113.09}, "sites": [["Rb", "2e", 0, 0.0856, 0.25], ["Ti", "4g", 0.3233, 0.245, 0.6321], ["Br", "2f", 0.5, 0.4571, 0.25], ["Br", "4g", 0.1067, 0.3985, 0.6534], ["Br", "4g", 0.2036, 0.0782, 0.0553], ["Br", "4g", 0.2944, 0.4022, 0.4541], ["Br", "4g", 0.4112, 0.0904, 0.8443]], "relaxed_in": "r²SCAN+rVV10", "starting_structure": "a guess, made by putting other elements into another crystal's structure, and relaxing or resizing it with learned potentials"}, "values": {"host_band_gap_eV": 2.69, "stable_charges": [0], "transition_levels": [], "formation_energy_with_fermi_level_at_valence_band_top_eV": {"0": 0.42}, "formation_energy_with_fermi_level_in_mid_gap_eV": 0.42, "growth_for_these_energies": {"chemical_potentials_from_elements_at_0_K_eV": {"F": -4.02, "Br": -0.93}, "in_equilibrium_with": ["the phases into which the crystal would decompose, in its place", "solid TiBr₄ (structure by analogy)", "solid TiBr₃ from the Materials Project", "solid TiBr₂F from our own calculations"]}}, "ground_state": {"method": "r²SCAN+rVV10", "program": "our DFT code", "energy_above_hull_meV_per_atom": 5, "magnetic_order": "none"}, "notes_on_the_results": {"notes": ["Charges from +2 to −2 were calculated, in a supercell of 48 atoms whose images lie 11.6 Å apart. There, at one mean-value k-point, away from Γ, VASP relaxed 16 defect structures with PBEsol, and then, with r²SCAN+rVV10, the best at each charge that the defect held. A relaxation stops, often at its first step in the second functional, once it is predicted to gain under 4 meV more in the first or 8 meV in the second, and that gain is counted. One that runs out of steps may have up to 50 meV left. The size correction (after Kumagai and Oba) uses a static permittivity of 6.6 to 10.7 by axis. Of three sites it is on the one that is lowest at a charge of 0, by 0.03 and 0.03 eV in PBEsol. Its other charges were started only there, and on another site its levels may differ. Of the five sites that Br has, only three were calculated.", "Aligned by the mean electrostatic potential, HSE06's valence-band top lies 0.44 eV below r²SCAN+rVV10's, and its conduction-band bottom 0.43 eV above r²SCAN+rVV10's, whose gap is 1.82 eV with the supercell's settings. Unless it is said below, a deep level stays put while those edges move, so its depth changes by that edge's shift.", "At a charge of 0, it has 2 Ti at 2.02 Å, where Br had 2 Ti at 2.62 Å, and lies 0.8 Å off the site. At a charge of +1 the defect has the localised hole. It is shared by two Br, which close from 3.60 to 2.99 Å and hold 45% and 40% of its orbital.", "By these energies the crystal can't form from Br₂ at 1000 K and 1 bar (−1.08 eV for Br), so, of the growths that its competing phases allow, the one that needs the least of that gas is taken, whether or not it is the best. These energies put the crystal 5 meV per atom above its competing phases of other formulas, which is within the functional's error, so it is taken as level with them, which narrows the chemical potentials' range or fixes them.", "The following capture's numbers are only for information, and aren't settled, since the energy of one of its two charges isn't. At a charge of +1 the defect can capture an electron from the conduction-band bottom, which frees 2.36 eV. The atoms then move, by 7.0 amu^½ Å in mass-weighted distance, and give 0.93 eV to phonons, so the emission peaks at 1.43 eV. Of that relaxation, 0.18 eV is the correction for the cell's size, mostly for the ions' polarisation beyond it. The motion and its forces are only those within the cell. By the forces that set off that motion, the phonons' mean energy is 23 meV, and so the Huang–Rhys factor is 41. That makes the band 0.34 eV wide at half its height in the cold, and 0.53 eV at 300 K. The two states' parabolas cross 0.55 eV up, which is the classical barrier to capture without light. Any error in HSE06's gap passes into these energies.", "A hole traps itself beside it by 0.34 eV, and in the perfect crystal by 0.25 eV, so the defect hardly binds it, and the energy and levels at a charge of +1 aren't counted.", "These numbers aren't settled, and are only for information. With the Fermi level at the valence-band top, the formation energy came out at 0.09 eV at a charge of +1. A localised carrier's energy is from an orbital of the distorted cell without it, and moves with its band edge from r²SCAN to HSE06. Counted from the valence-band top, the runs put the level (+1/0) at 0.34 eV."], "on_the_method": {"known_error": "This sort of defect wasn't checked systematically, but donors' levels deeper than 0.1 eV were 0.4 eV from measured ones on average, and anion vacancies' 0.6 eV; formation energies were 0.5 eV off for Schottky and Frenkel pairs, nearly all in halides, and a like calculation of neutral oxygen vacancies was 0.8 eV off."}}, "run_times": {"this_property": ["Our DFT code, r²SCAN single point (24 atoms, 12 k-points): 10 s on 4 vCPUs (Intel Xeon).", "Our DFT code, r²SCAN single point (24 atoms, 60 k-points): 14 s on 16 vCPUs (Intel Xeon).", "Our DFT code, r²SCAN single point with band energies, 4 runs (24 atoms): from 10 s (45 k-points, bands at 4 k-points) to 16 s (12 k-points, bands at 55 k-points) on 16 vCPUs, summing to 54 s.", "Our DFT code, HSE06 single point with band energies (24 atoms, 12 k-points, bands at 3 k-points): 2.4 min on 32 vCPUs (Intel Xeon).", "Our DFT code, r²SCAN DFPT Γ-point phonons, permittivity and Born charges with their ground state (24 atoms, 24 k-points, further k-points of its own for the field's response): 94 s on 16 vCPUs (AMD EPYC).", "pydefect, finite-size charge corrections, 19 runs: 2 to 6 s each on 4 vCPUs, summing to 62 s.", "Its runs, timed or not, include those on the perfect crystal, and any on an element, but not those behind its hull of competing phases."]}}